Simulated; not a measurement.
{"formula": "Cu3Ag", "space_group": "P-1", "property": "plasma frequency and Fermi velocity", "method": {"name": "r²SCAN", "program": "The DFT code and BoltzTraP2 26.3.1", "known_error": "In our tests on 28 metals, its plasma frequencies missed the measured ones by 13% in the median and were mostly too high, most of all in the magnets Fe and FeSn, at 1.7 and 2.6 times the measured."}, "notes": ["The sums over the Fermi surface are at 300 K, without spin–orbit coupling. The plasma frequency is Drude's, unscreened. All electrons are taken to have one mean free path λ, which isn't calculated. Correlations that make electrons heavier are left out."], "caution": "Some of these results are doubtful; see the notes after them.", "structure": {"cell": {"a": 4.556, "b": 4.567, "c": 5.275, "alpha": 90.26, "beta": 106.59, "gamma": 99.51}, "sites": [["Cu", "2i", 0.237, 0.1209, 0.439], ["Cu", "2i", 0.2442, 0.1153, 0.9332], ["Cu", "2i", 0.249, 0.6402, 0.6851], ["Ag", "2i", 0.2635, 0.6241, 0.1945]], "relaxed_in": "r²SCAN", "starting_structure": "a calculated one from the Open Quantum Materials Database"}, "values": {"plasma_frequency_eV": 8.35, "rms_fermi_velocity_1e5_m_per_s": 11.1, "resistivity_times_mean_free_path_1e-16_ohm_m2": 8.04, "lowest_plasma_frequency_eV": 7.93, "highest_plasma_frequency_eV": 8.63, "resistivity_times_mean_free_path_along_best_axis_1e-16_ohm_m2": 7.64, "resistivity_times_mean_free_path_along_worst_axis_1e-16_ohm_m2": 8.66}, "ground_state": {"method": "r²SCAN", "program": "dft", "energy_above_hull_meV_per_atom": 97, "magnetic_order": "none"}, "notes_on_the_results": {"notes": ["The plasma frequency is 8.63 eV at 17° from [110], 8.49 at 14° from [1−10] and 7.93 at 5° from c, with a root mean square of 8.35. On their own k-mesh, these sums have 0.28 states per eV and atom at the Fermi level.", "The resistivity times λ is 7.64 × 10⁻¹⁶ Ω m² at 14° from [110], 7.87 at 11° from [1−10] and 8.66 at 8° from c, with a harmonic mean of 8.04.", "These figures aren't quite converged: between the two densest k-meshes that were used, the lowest, the middle and the highest plasma frequency differ by 0.44, 0.21 and 0.22 eV, and their root mean square by 3%.", "A check of the slopes at some points suggests that the interpolation makes the plasma frequency about 5% too low.", "The remaining notes are on the crystal's structure and ground state.", "Another structure of this formula, one from OQMD in space group P4/nmm, lies 40 meV per atom below the crystal."]}, "run_times": {"this_property": ["r²SCAN single point with band energies, 18 runs (8 atoms, 480 k-points): from 9 s (bands at 362 k-points) to 48 s (bands at 954 k-points) on 16 vCPUs, summing to 8.1 min.", "BoltzTraP2, band interpolation and Boltzmann transport, 3 runs (8 atoms, 5 bands): from 9 s (362 irreducible k-points) to 41 s (2,862 irreducible k-points) on 4 vCPUs (AMD EPYC), summing to 61 s.", "BoltzTraP2, band interpolation and Boltzmann transport (8 atoms, 5 bands, 8,266 irreducible k-points): 2.1 min on 32 vCPUs (AMD EPYC).", "Together these used 3.3 vCPU-hours."]}}